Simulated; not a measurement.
{"formula": "Ag3Ga6Al", "space_group": "P-3m1", "property": "optical response and colour of a metal", "method": {"name": "r²SCAN", "program": "dft", "known_error": "In our tests on 21 metals, its reflectance near 633 nm missed the measured one by 4 percentage points in the median, but by 19 to 28 in copper, TiN and AuAl₂, and in an earlier test by 38 in VN."}, "notes": ["The spectrum is that of independent particles, without local fields or spin–orbit coupling. The free electrons' damping isn't calculated, but taken as 0.1 eV. The transitions between bands are smeared by 0.1 eV, and their lifetimes, which would smooth peaks and dips, are left out.", "A reflectance is a flat surface's at normal incidence, and the colour is that of its mirror reflection in daylight. They and ε are means over polarisations. The film is free-standing and has that mean ε, and the sunlight is AM1.5G. The sphere is far smaller than the wavelength, and a value for a range is a mean over photon energy.", "r²SCAN puts the filled d bands of Ag too high, so any transitions from them begin too low, in a true metal by some tenths of an eV.", "The lowest plasmon is taken as the first energy at which ε₁ rises through zero with an ε₂ under 2, or under 5 if that zero is sharp. The strongest peak of energy loss can lie far higher. Over 8 eV ε₁ often grazes zero, so the plasmon can be many eV wide, and another zero could have counted. Its energy hasn't been tested against measurement."], "values": {"unscreened_plasma_energy_of_free_electrons_eV": 7.4, "least_unscreened_plasma_energy_over_polarisations_eV": 5.29, "polarisation_of_plasmon_and_onset": "across c", "lowest_plasmon_eV": 12.44, "interband_onset_eV": null, "reflectance_percent": {"450 nm": 82, "550 nm": 81, "633 nm": 82, "650 nm": 82}, "permittivity_at_633_nm": {"ε1": -30, "ε2": 29}, "interband_ε2": {"0.5 eV": 206, "0.75 eV": 106, "1 eV": 67, "1.25 eV": 45, "1.5 eV": 35, "2 eV": 27, "3 eV": 11, "5 eV": 2.4}, "plasmonic_quality_−ε1/ε2_at_633_nm": 1.0, "colour_CIELAB": {"L*": 92, "a*": 1, "b*": -1, "C*": 1}, "sunlight_absorbed_by_an_opaque_piece_percent": 18, "daylight_through_a_10_nm_film_percent": 12, "width_of_hyperbolic_range_eV": 0.0, "absorption_of_a_small_sphere_in_water_um2_per_um3": {"400 to 700 nm": 5.1, "700 to 1350 nm": 1.9}, "mean_interband_ε2_from_800_to_2500_nm": 79}, "structure": {"cell": {"a": 3.056, "c": 21.154}, "sites": [["Ag", "1a", 0, 0, 0], ["Ag", "2c", 0, 0, 0.3009], ["Ga", "2d", "1/3", "2/3", 0.1004], ["Ga", "2d", "1/3", "2/3", 0.4019], ["Ga", "2d", "1/3", "2/3", 0.7996], ["Al", "1b", 0, 0, 0.5]], "relaxed_in": "r²SCAN", "starting_structure": "a calculated one from the Alexandria database"}, "ground_state": {"method": "r²SCAN", "program": "dft", "energy_above_hull_meV_per_atom": 85, "magnetic_order": "none"}, "notes_on_the_results": {"notes": ["The free electrons' plasma energy is 7.40 eV (8.3 across c and 5.3 along c). The plasmon is given for light polarised across c, where the crystal conducts best. With the transitions between bands, the lowest plasmon lies at 12.44 eV, where that polarisation's ε₁ rises through zero and ε₂, with the free electrons' part, is 0.67.", "For light polarised across c, the ε₂ of the transitions between bands is already over 1 at 0.3 eV, the lowest energy that is looked at, so no onset is given. A clear window, in which it stays under 1 just above the plasmon, is looked for only where the plasmon lies under 5 eV.", "At 633 nm, by axis, ε is −43 + 19i across c and −4.1 + 50i along c. Depending on the polarisation, it reflects 89% across c and 68% along c, a contrast of 20 points by the unrounded values.", "The absorption of a small sphere of it in water has no strong, clear peak between 0.5 and 5 eV, but rises to 92 μm² per μm³ by 5 eV. The sphere's plasmon needs ε₁ near −3.5 and a small ε₂.", "From 1.36 eV to 1.90 eV, ε₁ is negative for one polarisation and positive for another. But to count as hyperbolic it has to be larger in size than ε₂ in both, and no such range is 0.05 eV wide. Within that stretch it comes nearest at 1.64 eV, where ε is −58 + 30i across c and 13 + 37i along c."]}, "run_times": {"this_property": ["r²SCAN single point with independent-particle optics (10 atoms, 392 k-points, 124 bands, k·p interpolation between the k-points): 69 s on 4 vCPUs (AMD EPYC)."]}}